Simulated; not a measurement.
{"formula": "MoS2", "space_group": "P-6m2", "property": "band gap", "method": {"name": "HSE06, without phonons or spin–orbit coupling, but for the values that name the coupling", "program": "dft", "known_error": "In our tests on 150 semiconductors to which it gave 1 to 4 eV, HSE06 missed the measured gap by 0.3 eV on average, and was up to about 1 eV too narrow in ionic ones."}, "values": {"band_gap_eV": 1.76, "gap_type": "indirect", "valence_top_at": "A", "conduction_bottom_at": "K", "least_direct_gap_eV": 2.14, "least_direct_gap_at": "H", "band_gap_with_spin_orbit_eV": 1.76}, "structure": {"cell": {"a": 3.171, "c": 6.81}, "sites": [["Mo", "1a", 0, 0, 0], ["S", "2h", "1/3", "2/3", 0.2285]], "relaxed_in": "r²SCAN+rVV10", "starting_structure": "a calculated one from the Alexandria database"}, "ground_state": {"method": "r²SCAN+rVV10", "program": "dft", "energy_above_hull_meV_per_atom": 25, "band_gap_eV": 1.34, "magnetic_order": "none"}, "notes_on_the_results": {"notes": ["Spin–orbit coupling doesn't change the gap in r²SCAN on this structure, and so is taken not to change HSE06's.", "The remaining notes are on the crystal's structure and ground state.", "The crystal lies 25 meV per atom above another structure of this formula, a measured one (COD 1531960) in space group P6_3/mmc."]}, "run_times": {"this_property": ["HSE06 single point with band energies (3 atoms, 324 k-points, bands at 1 k-point): 11 s on 16 vCPUs (AMD EPYC).", "r²SCAN single point, 2 runs (3 atoms): 6 s (196 k-points) and 8 s (864 k-points) on 4 vCPUs (AMD EPYC).", "r²SCAN single point with band energies, 2 runs (3 atoms, 196 k-points): 6 s (bands at 9 k-points) and 9 s (bands at 105 k-points) on 4 vCPUs (AMD EPYC).", "r²SCAN+SOC single point with band energies (3 atoms, 196 k-points, with a search for the band edges over many further k-points): 15 s on 4 vCPUs (AMD EPYC).", "Together these used 5.9 vCPU-minutes.", "Of these, the runs added for a study of the band edges with spin–orbit coupling (methods run: r²SCAN, r²SCAN+SOC) used 2.9 vCPU-minutes.", "A calculation may also rest on runs that weren't added for it."]}}